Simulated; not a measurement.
{"formula": "La4Ti5O2S12", "space_group": "Amm2", "property": "refractive index and optical absorption", "method": {"name": "r²SCAN by independent particles, moved to HSE06's gap, without excitons, local fields, phonons or spin–orbit coupling", "program": "dft", "known_error": "We have no test on magnets, and in our tests on 54 other crystals with direct gaps over 1.2 eV, it missed the refractive index measured below the gap by 3% on average."}, "notes": ["HSE06 can hold up moments and open a false gap in a compound that is really a metal, as many with one d electron or a mixed valence are.", "The onsets share the error of HSE06's gap. In our tests on seven magnetic oxides of Ti or V, HSE06's gap was 0.9 to 2.2 eV wider than the measured one.", "Coordinates of k are in the reciprocal axes of the conventional cell.", "The remaining notes are on the crystal's structure and ground state.", "r²SCAN can choose the wrong magnetic order, or give one to a crystal that really has none."], "caution": "Some of these results are doubtful; see the notes after them.", "structure": {"cell": {"a": 8.514, "b": 14.59, "c": 14.628}, "sites": [["La", "4c", 0.2592, 0, 0], ["La", "4c", 0.2667, 0, 0.4214], ["La", "8f", 0.2643, 0.2082, 0.2155], ["Ti", "2a", 0, 0, 0.2267], ["Ti", "2a", 0, 0, 0.7199], ["Ti", "4d", 0, 0.1804, 0.541], ["Ti", "4e", 0.5, 0.1016, 0.611], ["Ti", "4e", 0.5, 0.1034, 0.8152], ["Ti", "4e", 0.5, 0.2471, 0.962], ["O", "2b", 0.5, 0, 0.5235], ["O", "2b", 0.5, 0, 0.8993], ["O", "4e", 0.5, 0.1889, 0.7114], ["S", "2a", 0, 0, 0.5479], ["S", "2a", 0, 0, 0.8739], ["S", "4c", 0.27, 0, 0.2116], ["S", "4c", 0.318, 0, 0.7103], ["S", "4d", 0, 0.1276, 0.3484], ["S", "4d", 0, 0.1378, 0.087], ["S", "4d", 0, 0.1649, 0.7013], ["S", "4e", 0.5, 0.131, 0.0806], ["S", "4e", 0.5, 0.1312, 0.3448], ["S", "8f", 0.2823, 0.1708, 0.8821], ["S", "8f", 0.2851, 0.1736, 0.5375]], "relaxed_in": "r²SCAN", "starting_structure": "a calculated one from the Alexandria database"}, "values": {"refractive_index_at_long_wavelengths": 3.07, "electronic_permittivity": 9.43, "refractive_index_at_589_nm": 2.7, "refractive_index_at_589_nm_by_polarisation": {"along a": 2.85, "along b": 2.75, "along c": 2.7}, "birefringence_at_long_wavelengths": 0.208, "birefringence_at_589_nm": 0.15, "abbe_number": null, "onset_of_direct_absorption_at_1_per_μm_eV": 1.21, "onset_above_band_gap_eV": 0.15, "onset_of_direct_absorption_at_10_per_μm_eV": 1.49, "direct_absorption_at_589_nm_per_μm": 31, "efficiency_of_an_ideal_solar_cell_0.5_μm_thick_by_direct_absorption_percent": 27.5}, "ground_state": {"method": "r²SCAN", "program": "dft", "energy_above_hull_meV_per_atom": 18, "magnetic_order": "ferromagnetic"}, "notes_on_the_results": {"notes": ["Every transition is moved up by 0.93 eV, which makes the least direct gap 1.19 eV, as in HSE06. The band gap in HSE06 is 1.06 eV, and without phonons nothing is absorbed between the two.", "The transition across r²SCAN's least direct gap, at the zone-boundary point k = (0.5, 0, 0), is forbidden or nearly so: its Kane energy 2|p|²/m is under 0.01 eV. The first transition at that point whose mean Kane energy is 1 eV or more lies 2.48 eV higher.", "Some polarisation reaches 1 per μm at 1.19 eV, and at 1.30 eV all of them do, a spread of 0.11 eV. By axis, it is first reached at 1.30 eV along a, 1.19 eV along b and 1.24 eV along c.", "Up to 8 eV, the mean ε₂, smoothed by 0.1 eV, has peaks of 7.9 at 2.0 eV and 8.5 at 6.4 eV.", "Light of 589 nm lies above the direct gap, so the index there is the real part of a complex one, which we haven't tested and which can change fast with the wavelength. The mean index doesn't rise from 656 nm to 486, where it is 3.51 and 2.63, so it has no Abbe number.", "Sunlight (AM1.5G) offers 45.4 mA/cm² above the band gap of 1.06 eV, of which a film 500 nm thick on a mirror, with no reflection at its front, absorbs 39.3 by direct transitions. With only the radiative loss of a perfect absorber with that gap, a film's efficiency would be 27.5%. That is as uncertain as the absorption near the edge.", "The shift exceeds the gap that it corrects, so the strength of the absorption near the edge is uncertain. Where that absorption is strong, the index is uncertain too, even at long wavelengths. In a magnet one shift for all transitions is crude, and those within an ion's own shell, which colour many such crystals, are missing. r²SCAN misplaces the f levels of La, so the transitions from or to them are unreliable.", "The remaining notes are on the crystal's structure and ground state.", "The crystal's relaxation moved far from the starting structure.", "The crystal's relaxation began in space group Pm with 46 atoms in the primitive cell, and ended within 0.03 Å of the higher symmetry of space group Amm2.", "Without a U, the gap in r²SCAN of a compound with moments on an open d shell can be several times too narrow."]}, "run_times": {"this_property": ["HSE06 single point with band energies (46 atoms, 12 k-points, bands at 8 k-points, spin-polarised): 6.2 min on 32 vCPUs (Intel Xeon).", "r²SCAN single point with independent-particle optics (46 atoms, 48 k-points, 24-point k-mesh for the optics, 510 bands, k·p interpolation between the k-points, spin-polarised): 3.9 min on 16 vCPUs (AMD EPYC).", "r²SCAN single point with independent-particle optics (46 atoms, 48 k-points, 1 k-point for the optics, 201 empty bands, spin-polarised): 29 min on 16 vCPUs (Intel Xeon).", "Together these used 12 vCPU-hours."]}}